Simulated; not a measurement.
{"formula": "Ti3NbSn2", "space_group": "Cmmm", "property": "Mössbauer parameters", "of": {"nucleus": "119Sn"}, "method": {"name": "r²SCAN", "program": "dft", "known_error": "In our tests its isomer shifts missed 27 measured ones by 0.12 mm/s on average, and its splittings were typically a quarter off, and too large for tin(II)."}, "notes": ["The parameters are for atoms at rest. Velocities are for the γ ray of 23.87 keV. The splitting has the sign of eQVzz, for the excited level's tabulated quadrupole moment Q of −132 mb (Stone, IAEA, INDC(NDS)-0833, 2021).", "The hyperfine field rests on the calculated magnetic order, leaves out its orbital and dipolar parts, and isn't given as a value. At Sb in Pd₂MnSb it was 15% too large (Phys. Rev. C 13, OSTI 7362589).", "The isomer shift is against CaSnO₃ or SnO₂, from the density at the nucleus by a straight line that is fitted to the measured shifts of 27 sites. How well it ranks similar crystals hasn't been tested.", "Spin–orbit coupling is left out, which can move the gradients at and beside Sn. In our tests it moved some heavy elements' by next to nothing, and Bi's in Bi₂Se₃ by over half.", "The gradients are those of the magnetic state, whose order, uneven filling of the orbitals or slight distortion can give a site a gradient or an asymmetry that the structure's symmetry forbids."], "caution": "The crystal's structure or ground state is in some doubt; see the notes after the results.", "values": {"sites": {"Sn": {"isomer_shift_mm_per_s": 1.62, "quadrupole_splitting_mm_per_s": -0.3, "Vzz_1e21_V_per_m2": 3.67, "asymmetry": 0.08, "Vzz_axis": "along b", "contact_hyperfine_field_T": null}}}, "structure": {"cell": {"a": 4.402, "b": 13.434, "c": 3.728}, "sites": [["Ti", "2a", 0, 0, 0], ["Ti", "4i", 0, 0.3305, 0], ["Nb", "2c", 0.5, 0, 0.5], ["Sn", "4j", 0, 0.1562, 0.5]], "relaxed_in": "r²SCAN", "starting_structure": "a calculated one from the Alexandria database"}, "ground_state": {"method": "r²SCAN", "program": "dft", "energy_above_hull_meV_per_atom": 27, "magnetic_order": "ferromagnetic", "kind_of_order_is_decided_in_this_method": false}, "notes_on_the_results": {"notes": ["At Sn the calculation gives a contact hyperfine field of −8.8 T, counted as positive along the crystal's net spin moment.", "By Löwdin's projections, Sn's valence shell holds 1.34 s and 3.19 p electrons, of which the p orbital along the axis of Vzz holds 1.03 electrons, and the two across it 1.08 each on average. These counts move charge from anions to cations, so they compare only between sites with like neighbours, and to about 0.03 electron. In our tests an imbalance of under 0.2 electron followed the gradient poorly. In a few test crystals an s electron was worth about +3.6 mm/s of shift, and a p electron −0.4.", "The remaining notes are on the crystal's structure and ground state.", "The crystal lies 27 meV per atom above another structure of this formula, one built by analogy with a form of Ti₃NbAl₂, in space group P-3m1.", "The magnetic order is undecided, since the lowest states are too close to rank with confidence. DFT often gives a metal weak moments that the real one lacks, so this one's may not be real."]}, "run_times": {"this_property": ["r²SCAN single point with electric field gradients, 2 runs (6 atoms, spin-polarised): 36 s (1,728 k-points) and 82 s (3,600 k-points) on 16 vCPUs (AMD EPYC).", "r²SCAN single point (6 atoms, 768 k-points, spin-polarised): 1.8 min on 4 vCPUs (AMD EPYC).", "Together these used 39 vCPU-minutes."]}}